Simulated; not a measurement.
{"formula": "KLiSO4", "space_group": "P31c", "property": "orbital make-up of the electronic states", "method": {"name": "r²SCAN, with Löwdin's projections of the states", "program": "our DFT code", "known_error": "In our tests on 61 crystals, our DFT code and VASP agreed within 0.05 eV on a centre and 1 point on a share nine times in ten, but another choice of orbitals often changes a share by 10 to 60% of itself, and typically moves a centre by 0.1 eV, or by 0.3 for an early metal's d and 0.7 for a metal's p."}, "notes": ["Our DFT code projects the states on free atoms' orbitals, made orthogonal by Löwdin's method, and our own script averages over energy, so counts and shares are approximate.", "A shell's centre is the mean energy of the middle 80% of its filled states, over all its element's atoms, and its marks are the means around their 10% and 90% points. Its count includes its share of the bonds, so a formally empty shell has one too.", "What a shell has below the lowest energy that is counted, as in the 2s bands of N, O and F, is left out, so its count can be short.", "Energies are from the valence-band top, and states are counted down to −12 eV, or −17 for K 3p. A shell may have gaps between its marks, so its centre is a mean and needn't be a level. Weight in a distant band can pull a mark far out, and the centre too.", "The shares of the highest filled and the lowest empty state are means over any states that are degenerate with them. Those within 0.3 eV can differ, since a flatter band nearby can outweigh that state.", "The remaining notes are on the crystal's structure and ground state.", "The gap in r²SCAN is typically 20 to 30% too narrow, by our tests."], "caution": "Some of these results are doubtful; see the notes after them.", "structure": {"cell": {"a": 5.11, "c": 8.705}, "sites": [["K", "2a", 0, 0, 0], ["Li", "2b", "1/3", "2/3", 0.1872], ["S", "2b", "1/3", "2/3", 0.7984], ["O", "2b", "1/3", "2/3", 0.9684], ["O", "6c", 0.0574, 0.3946, 0.7432]], "relaxed_in": "r²SCAN", "starting_structure": "a calculated one from the Materials Project"}, "values": {"filled_shells": {"K 3p": {"electrons_per_atom": 6.0, "centre_eV": -11.08, "lower_mark_eV": -11.1, "upper_mark_eV": -11.0}, "S 3p": {"electrons_per_atom": 1.2, "centre_eV": -5.93, "lower_mark_eV": -6.1, "upper_mark_eV": -4.2}, "O 2p": {"electrons_per_atom": 5.0, "centre_eV": -2.57, "lower_mark_eV": -6.4, "upper_mark_eV": -0.2}}, "shares_within_0.3_eV_of_the_valence_band_top_percent": {"O 2p": 99, "the rest": 1}, "shares_within_0.3_eV_of_the_conduction_band_bottom_percent": {"O 2p": 2, "the rest": 98}, "shares_of_the_highest_filled_state_percent": {"O 2p": 99, "the rest": 1}, "shares_of_the_lowest_empty_state_percent": {"the rest": 99}}, "ground_state": {"method": "r²SCAN", "program": "our DFT code", "energy_above_hull_meV_per_atom": 0, "magnetic_order": "none"}, "notes_on_the_results": {"notes": ["The highest energy at which K 3p holds most of the states is −10.97 eV, and the next band begins 2.10 eV above that.", "The rest of the states lies in shells that aren't named, such as most elements' outer s, or in no orbital, as between the atoms. At the conduction-band bottom it is so large that the named shells are a poor description. Most metals' empty p shells aren't projected on, so their neighbours' counts and shares take in part of that weight.", "The remaining notes are on the crystal's structure and ground state.", "The crystal's relaxation began in space group Cc with 14 atoms in the primitive cell, and ended within 0.03 Å of the higher symmetry of space group P31c."]}, "run_times": {"this_property": ["Our DFT code, r²SCAN single point with density of states (14 atoms, 108 k-points, 1,183-point k-mesh for the density of states): 23 s on 16 vCPUs (AMD EPYC)."]}}